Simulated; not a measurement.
{"material": "amorphous La₀.₆Zr₀.₄O₁.₄₆N₀.₁₆ on GaN", "family": "amorphous insulators on GaN and silicon carbide", "design": {"channel": "GaN", "host": "La", "guest": "Zr", "share": 0.4, "nitrogen": 0.1}, "what": "one periodic stack of partly crystallised La₀.₆Zr₀.₄O₁.₄₆N₀.₁₆ and GaN(0001), with two interfaces", "formula": "Ga120La23Zr15H18N127O63", "method": "Quenched from the melt with the learned potential PET-MAD, and partly relaxed in r²SCAN with the channel's inner planes held. The barriers use this stack's line-up, HSE06 edges for the channel, and dielectric-dependent PBE0 edges for the vibrating glass. The channel is two mirrored halves, whose backs are capped with hydrogen and face each other across a gap.", "check_against_measurements": {"summary": "Barriers for holes were compared with 18 photoemission values from three groups, mostly of simple oxides on GaN. A change of insulator within one group's values was 0.63 eV off, against 1.03 eV for predicting no change, but among the metal oxides alone it was hardly better than predicting no change. Barriers for electrons failed the same check (1.6 eV off, no better than no change), and oxynitrides, the interface's own dipole and the other properties are unchecked.", "properties": {"barrier for holes": {"bar": "missed, with an error in a change of 0.63 eV, where 0.5 was allowed and predicting no change gives 1.03", "least_change_taken_as_resolved": "0.65 eV"}}, "failed": {"barrier for electrons": "an error in a change of 1.63 eV, against a bar of 0.50 and 1.60 for predicting no change"}}, "known_limit": "Against 12 measured cases on GaN and SiC, ten of this method's conduction edges were within about 0.8 eV, as often high as low. MgO's was about 3 eV too low, and that of an oxide of Al and Ti 1.5 eV too high. So a change in the barrier for electrons between insulators was no better than predicting none.", "caveats": ["By our own rule, a cell is partly crystallised if its cations' strongest Bragg peak is over half a perfect crystal's. Glassy ones have 0.15 to 0.4 of it, and some lie between.", "The hybrid's gaps of these glasses can miss those of real films by about 2 eV either way. Silica's is 9.9 eV against a measured 8.9 (Afanas'ev and Stesmans, 2000), and MgO's barriers on GaN are 2.3 eV for holes and 0.1 for electrons, against a measured 1.2 and 2.8 (Supardan and colleagues, 2019)."], "against_photoemission": "This very pair wasn't compared. In the check's La₂O₃ on GaN, the barrier for holes is 0.97 eV below one group's measured value. Nitrogen moves the valence edge, and this design may miss by another amount.", "quench_ps": 13.8, "partly_crystallised": true, "strongest_bragg_peak_of_the_cations": 0.554, "barriers_ev": {"electrons": 1.588, "holes": -0.125}, "r2scan_gap_at_one_k_point_ev": 1.356, "largest_force_left_ev_angstrom": 0.078, "structure_from_learned_potential": {"lattice_angstrom": [[9.567, 5.524, 0.0], [-9.567, 5.524, 0.0], [0.0, 0.0, 47.232]], "sites_fractional": [["Ga", 0.9997, 0.502, 0.5959], ["Ga", 0.1631, 0.8296, 0.5847], ["Ga", 0.004, 0.0049, 0.5951], ["Ga", 0.1723, 0.3411, 0.5985], ["Ga", 0.3376, 0.673, 0.5944], ["Ga", 0.3339, 0.1659, 0.596], ["Ga", 0.5028, 0.5022, 0.5956], ["Ga", 0.6748, 0.8396, 0.5954], ["Ga", 0.5061, 0.0017, 0.5849], ["Ga", 0.6674, 0.3374, 0.5936], ["Ga", 0.8333, 0.6669, 0.5953], ["Ga", 0.839, 0.1728, 0.595], ["N", 0.1679, 0.6656, 0.5796], ["N", 0.3344, 0.9982, 0.5801], ["N", 0.1713, 0.1718, 0.5822], ["N", 0.3372, 0.5055, 0.5816], ["N", 0.5047, 0.8346, 0.5796], ["N", 0.4981, 0.3319, 0.581], ["N", 0.6691, 0.6698, 0.581], ["N", 0.8392, 0.0064, 0.5809], ["N", 0.6708, 0.1708, 0.5801], ["N", 0.8343, 0.5027, 0.5804], ["N", 0.0001, 0.8369, 0.58], ["N", 0.0049, 0.3378, 0.5811], ["Ga", 0.1665, 0.6632, 0.538], ["Ga", 0.3335, 0.002, 0.5371], ["Ga", 0.167, 0.1684, 0.5403], ["Ga", 0.3334, 0.4992, 0.5401], ["Ga", 0.5006, 0.8304, 0.538], ["Ga", 0.4998, 0.3339, 0.5396], ["Ga", 0.6664, 0.6664, 0.5398], ["Ga", 0.8339, 0.001, 0.5396], ["Ga", 0.6707, 0.1703, 0.538], ["Ga", 0.8343, 0.5011, 0.5394], ["Ga", 0.9966, 0.8337, 0.5381], ["Ga", 0.0018, 0.3341, 0.54], ["N", 0.0, 0.5, 0.5255], ["N", 0.1667, 0.8333, 0.5255], ["N", 0.0, 0.0, 0.5255], ["N", 0.1667, 0.3333, 0.5255], ["N", 0.3333, 0.6667, 0.5255], ["N", 0.3333, 0.1667, 0.5255], ["N", 0.5, 0.5, 0.5255], ["N", 0.6667, 0.8333, 0.5255], ["N", 0.5, 0.0, 0.5255], ["N", 0.6667, 0.3333, 0.5255], ["N", 0.8333, 0.6667, 0.5255], ["N", 0.8333, 0.1667, 0.5255], ["Ga", 0.0, 0.5, 0.4841], ["Ga", 0.1667, 0.8333, 0.4841], ["Ga", 0.0, 0.0, 0.4841], ["Ga", 0.1667, 0.3333, 0.4841], ["Ga", 0.3333, 0.6667, 0.4841], ["Ga", 0.3333, 0.1667, 0.4841], ["Ga", 0.5, 0.5, 0.4841], ["Ga", 0.6667, 0.8333, 0.4841], ["Ga", 0.5, 0.0, 0.4841], ["Ga", 0.6667, 0.3333, 0.4841], ["Ga", 0.8333, 0.6667, 0.4841], ["Ga", 0.8333, 0.1667, 0.4841], ["N", 0.1667, 0.6667, 0.4705], ["N", 0.3333, 1.0, 0.4705], ["N", 0.1667, 0.1667, 0.4705], ["N", 0.3333, 0.5, 0.4705], ["N", 0.5, 0.8333, 0.4705], ["N", 0.5, 0.3333, 0.4705], ["N", 0.6667, 0.6667, 0.4705], ["N", 0.8333, 1.0, 0.4705], ["N", 0.6667, 0.1667, 0.4705], ["N", 0.8333, 0.5, 0.4705], ["N", 0.0, 0.8333, 0.4705], ["N", 1.0, 0.3333, 0.4705], ["Ga", 0.1667, 0.6667, 0.4291], ["Ga", 0.3333, 1.0, 0.4291], ["Ga", 0.1667, 0.1667, 0.4291], ["Ga", 0.3333, 0.5, 0.4291], ["Ga", 0.5, 0.8333, 0.4291], ["Ga", 0.5, 0.3333, 0.4291], ["Ga", 0.6667, 0.6667, 0.4291], ["Ga", 0.8333, 1.0, 0.4291], ["Ga", 0.6667, 0.1667, 0.4291], ["Ga", 0.8333, 0.5, 0.4291], ["Ga", 0.0, 0.8333, 0.4291], ["Ga", 1.0, 0.3333, 0.4291], ["N", 0.0, 0.5, 0.4155], ["N", 0.1667, 0.8333, 0.4155], ["N", 0.0, 0.0, 0.4155], ["N", 0.1667, 0.3333, 0.4155], ["N", 0.3333, 0.6667, 0.4155], ["N", 0.3333, 0.1667, 0.4155], ["N", 0.5, 0.5, 0.4155], ["N", 0.6667, 0.8333, 0.4155], ["N", 0.5, 0.0, 0.4155], ["N", 0.6667, 0.3333, 0.4155], ["N", 0.8333, 0.6667, 0.4155], ["N", 0.8333, 0.1667, 0.4155], ["Ga", 0.0, 0.5, 0.3741], ["Ga", 0.1667, 0.8333, 0.3741], ["Ga", 0.0, 0.0, 0.3741], ["Ga", 0.1667, 0.3333, 0.3741], ["Ga", 0.3333, 0.6667, 0.3741], ["Ga", 0.3333, 0.1667, 0.3741], ["Ga", 0.5, 0.5, 0.3741], ["Ga", 0.6667, 0.8333, 0.3741], ["Ga", 0.5, 0.0, 0.3741], ["Ga", 0.6667, 0.3333, 0.3741], ["Ga", 0.8333, 0.6667, 0.3741], ["Ga", 0.8333, 0.1667, 0.3741], ["N", 0.1667, 0.6667, 0.3605], ["N", 0.3333, 1.0, 0.3605], ["N", 0.1667, 0.1667, 0.3605], ["N", 0.3333, 0.5, 0.3605], ["N", 0.5, 0.8333, 0.3605], ["N", 0.5, 0.3333, 0.3605], ["N", 0.6667, 0.6667, 0.3605], ["N", 0.8333, 1.0, 0.3605], ["N", 0.6667, 0.1667, 0.3605], ["N", 0.8333, 0.5, 0.3605], ["N", 0.0, 0.8333, 0.3605], ["N", 1.0, 0.3333, 0.3605], ["H", 0.3333, 1.0, 0.3389], ["H", 0.1667, 0.1667, 0.3389], ["H", 0.3333, 0.5, 0.3389], ["H", 0.5, 0.8333, 0.3389], ["H", 0.6667, 0.6667, 0.3389], ["H", 0.6667, 0.1667, 0.3389], ["H", 0.8333, 0.5, 0.3389], ["H", 0.0, 0.8333, 0.3389], ["H", 1.0, 0.3333, 0.3389], ["Ga", 0.014, 0.5042, 0.9977], ["Ga", 0.1579, 0.8349, 0.0011], ["Ga", 0.0146, 0.0204, 0.999], ["Ga", 0.1527, 0.312, 0.9998], ["Ga", 0.3405, 0.679, 0.9988], ["Ga", 0.34, 0.1672, 0.0083], ["Ga", 0.4922, 0.4999, 0.9983], ["Ga", 0.6735, 0.8338, 0.009], ["Ga", 0.491, 0.9716, 0.9985], ["Ga", 0.6604, 0.3212, 0.9983], ["Ga", 0.8348, 0.6618, 0.995], ["Ga", 0.8218, 0.1661, 0.9973], ["N", 0.1701, 0.6735, 0.014], ["N", 0.3346, 0.9955, 0.0128], ["N", 0.1768, 0.1669, 0.0182], ["N", 0.3216, 0.4964, 0.0107], ["N", 0.5061, 0.8267, 0.0182], ["N", 0.5033, 0.3397, 0.0136], ["N", 0.6673, 0.6611, 0.0119], ["N", 0.8385, 0.0058, 0.0128], ["N", 0.6522, 0.1522, 0.0131], ["N", 0.8353, 0.4943, 0.0104], ["N", 0.9912, 0.8377, 0.012], ["N", 0.9941, 0.3291, 0.0125], ["Ga", 0.1668, 0.6667, 0.0549], ["Ga", 0.3338, 0.9975, 0.0556], ["Ga", 0.1666, 0.1669, 0.0578], ["Ga", 0.3312, 0.4997, 0.0537], ["Ga", 0.4991, 0.8329, 0.0578], ["Ga", 0.5026, 0.3361, 0.0556], ["Ga", 0.6673, 0.6636, 0.0551], ["Ga", 0.8364, 0.0037, 0.0554], ["Ga", 0.665, 0.1645, 0.0543], ["Ga", 0.8344, 0.4993, 0.0531], ["Ga", 0.9977, 0.8337, 0.054], ["Ga", 0.9989, 0.3334, 0.0542], ["N", 0.0, 0.5, 0.0685], ["N", 0.1667, 0.8333, 0.0685], ["N", 0.0, 0.0, 0.0685], ["N", 0.1667, 0.3333, 0.0685], ["N", 0.3333, 0.6667, 0.0685], ["N", 0.3333, 0.1667, 0.0685], ["N", 0.5, 0.5, 0.0685], ["N", 0.6667, 0.8333, 0.0685], ["N", 0.5, 0.0, 0.0685], ["N", 0.6667, 0.3333, 0.0685], ["N", 0.8333, 0.6667, 0.0685], ["N", 0.8333, 0.1667, 0.0685], ["Ga", 0.0, 0.5, 0.11], ["Ga", 0.1667, 0.8333, 0.11], ["Ga", 0.0, 0.0, 0.11], ["Ga", 0.1667, 0.3333, 0.11], ["Ga", 0.3333, 0.6667, 0.11], ["Ga", 0.3333, 0.1667, 0.11], ["Ga", 0.5, 0.5, 0.11], ["Ga", 0.6667, 0.8333, 0.11], ["Ga", 0.5, 0.0, 0.11], ["Ga", 0.6667, 0.3333, 0.11], ["Ga", 0.8333, 0.6667, 0.11], ["Ga", 0.8333, 0.1667, 0.11], ["N", 0.1667, 0.6667, 0.1235], ["N", 0.3333, 1.0, 0.1235], ["N", 0.1667, 0.1667, 0.1235], ["N", 0.3333, 0.5, 0.1235], ["N", 0.5, 0.8333, 0.1235], ["N", 0.5, 0.3333, 0.1235], ["N", 0.6667, 0.6667, 0.1235], ["N", 0.8333, 1.0, 0.1235], ["N", 0.6667, 0.1667, 0.1235], ["N", 0.8333, 0.5, 0.1235], ["N", 0.0, 0.8333, 0.1235], ["N", 1.0, 0.3333, 0.1235], ["Ga", 0.1667, 0.6667, 0.165], ["Ga", 0.3333, 1.0, 0.165], ["Ga", 0.1667, 0.1667, 0.165], ["Ga", 0.3333, 0.5, 0.165], ["Ga", 0.5, 0.8333, 0.165], ["Ga", 0.5, 0.3333, 0.165], ["Ga", 0.6667, 0.6667, 0.165], ["Ga", 0.8333, 1.0, 0.165], ["Ga", 0.6667, 0.1667, 0.165], ["Ga", 0.8333, 0.5, 0.165], ["Ga", 0.0, 0.8333, 0.165], ["Ga", 1.0, 0.3333, 0.165], ["N", 0.0, 0.5, 0.1785], ["N", 0.1667, 0.8333, 0.1785], ["N", 0.0, 0.0, 0.1785], ["N", 0.1667, 0.3333, 0.1785], ["N", 0.3333, 0.6667, 0.1785], ["N", 0.3333, 0.1667, 0.1785], ["N", 0.5, 0.5, 0.1785], ["N", 0.6667, 0.8333, 0.1785], ["N", 0.5, 0.0, 0.1785], ["N", 0.6667, 0.3333, 0.1785], ["N", 0.8333, 0.6667, 0.1785], ["N", 0.8333, 0.1667, 0.1785], ["Ga", 0.0, 0.5, 0.22], ["Ga", 0.1667, 0.8333, 0.22], ["Ga", 0.0, 0.0, 0.22], ["Ga", 0.1667, 0.3333, 0.22], ["Ga", 0.3333, 0.6667, 0.22], ["Ga", 0.3333, 0.1667, 0.22], ["Ga", 0.5, 0.5, 0.22], ["Ga", 0.6667, 0.8333, 0.22], ["Ga", 0.5, 0.0, 0.22], ["Ga", 0.6667, 0.3333, 0.22], ["Ga", 0.8333, 0.6667, 0.22], ["Ga", 0.8333, 0.1667, 0.22], ["N", 0.1667, 0.6667, 0.2335], ["N", 0.3333, 1.0, 0.2335], ["N", 0.1667, 0.1667, 0.2335], ["N", 0.3333, 0.5, 0.2335], ["N", 0.5, 0.8333, 0.2335], ["N", 0.5, 0.3333, 0.2335], ["N", 0.6667, 0.6667, 0.2335], ["N", 0.8333, 1.0, 0.2335], ["N", 0.6667, 0.1667, 0.2335], ["N", 0.8333, 0.5, 0.2335], ["N", 0.0, 0.8333, 0.2335], ["N", 1.0, 0.3333, 0.2335], ["H", 0.3333, 1.0, 0.2551], ["H", 0.1667, 0.1667, 0.2551], ["H", 0.3333, 0.5, 0.2551], ["H", 0.5, 0.8333, 0.2551], ["H", 0.6667, 0.6667, 0.2551], ["H", 0.6667, 0.1667, 0.2551], ["H", 0.8333, 0.5, 0.2551], ["H", 0.0, 0.8333, 0.2551], ["H", 1.0, 0.3333, 0.2551], ["O", 0.328, 0.613, 0.6886], ["O", 0.1912, 0.0219, 0.8754], ["O", 0.7499, 0.1275, 0.8772], ["La", 0.6086, 0.0649, 0.7181], ["O", 0.7075, 0.6497, 0.9011], ["O", 0.8574, 0.6961, 0.6331], ["O", 0.6311, 0.888, 0.6991], ["O", 0.1293, 0.8377, 0.9622], ["O", 0.0868, 0.3599, 0.7422], ["O", 0.5581, 0.8898, 0.9], ["Zr", 0.768, 0.0813, 0.785], ["La", 0.9903, 0.1692, 0.664], ["O", 0.293, 0.6224, 0.7698], ["N", 0.0036, 0.5181, 0.6352], ["Zr", 0.4069, 0.3758, 0.8055], ["O", 0.0911, 0.5403, 0.9607], ["La", 0.0352, 0.6039, 0.8442], ["La", 0.379, 0.5384, 0.7302], ["O", 0.3443, 0.1233, 0.6333], ["O", 0.9317, 0.5332, 0.7395], ["O", 0.9737, 0.9974, 0.6955], ["O", 0.5125, 0.4965, 0.6343], ["La", 0.0614, 0.9445, 0.8328], ["O", 0.2735, 0.4652, 0.8219], ["Zr", 0.7895, 0.8833, 0.7182], ["Zr", 0.1822, 0.5296, 0.6553], ["N", 0.2879, 0.3478, 0.7708], ["O", 0.7733, 0.4586, 0.8387], ["O", 0.7128, 0.3315, 0.902], ["La", 0.324, 0.8814, 0.873], ["N", 0.4172, 0.8157, 0.9666], ["O", 0.5503, 0.9824, 0.7757], ["La", 0.0657, 0.7497, 0.7678], ["O", 0.3474, 0.9373, 0.9203], ["O", 0.6906, 0.5258, 0.764], ["Zr", 0.6584, 0.9268, 0.8627], ["O", 0.2094, 0.8516, 0.8266], ["O", 0.478, 0.4313, 0.8527], ["La", 0.4947, 0.3149, 0.6634], ["O", 0.3752, 0.5708, 0.9079], ["La", 0.952, 0.4252, 0.9192], ["O", 0.4949, 0.156, 0.86], ["Zr", 0.3568, 0.5373, 0.865], ["O", 0.176, 0.9842, 0.7769], ["Zr", 0.1501, 0.4272, 0.7858], ["Zr", 0.7365, 0.7173, 0.7777], ["La", 0.7739, 0.404, 0.7877], ["O", 0.5083, 0.9278, 0.8379], ["O", 0.5269, 0.2873, 0.7964], ["Zr", 0.953, 0.8387, 0.6619], ["O", 0.4049, 0.2754, 0.9117], ["O", 0.8381, 0.1957, 0.634], ["La", 0.5842, 0.1043, 0.9275], ["O", 0.825, 0.898, 0.9322], ["O", 0.4609, 0.0814, 0.6865], ["La", 0.9968, 0.2149, 0.8632], ["O", 0.8964, 0.7984, 0.7459], ["O", 0.9519, 0.7452, 0.8648], ["O", 0.6716, 0.8601, 0.6329], ["O", 0.5051, 0.4698, 0.7], ["La", 0.6242, 0.4487, 0.9307], ["La", 0.2571, 0.3478, 0.9293], ["La", 0.4238, 0.0604, 0.8061], ["O", 0.7372, 0.1965, 0.818], ["Zr", 0.9296, 0.3625, 0.7231], ["O", 0.9009, 0.726, 0.8031], ["O", 0.7374, 0.383, 0.6899], ["O", 0.027, 0.5172, 0.798], ["O", 0.233, 0.3257, 0.8771], ["O", 0.2783, 0.1822, 0.8269], ["La", 0.9467, 0.7917, 0.9141], ["O", 0.8169, 0.1887, 0.6965], ["La", 0.4639, 0.749, 0.8036], ["O", 0.7215, 0.8861, 0.8001], ["La", 0.5763, 0.7397, 0.9314], ["N", 0.1805, 0.3616, 0.6385], ["O", 0.4775, 0.5087, 0.9593], ["La", 0.7123, 0.6324, 0.8505], ["N", 0.779, 0.1513, 0.9579], ["Zr", 0.3511, 0.2224, 0.8699], ["O", 0.67, 0.3308, 0.6325], ["O", 0.3387, 0.71, 0.633], ["La", 0.5495, 0.6897, 0.6625], ["La", 0.7386, 0.5534, 0.7169], ["O", 0.5984, 0.2733, 0.9616], ["O", 0.8195, 0.6346, 0.9563], ["La", 0.3285, 0.9248, 0.6553], ["Zr", 0.8392, 0.36, 0.6555], ["O", 0.9945, 0.2025, 0.7944], ["O", 0.119, 0.831, 0.6736], ["N", 0.0836, 0.17, 0.9684], ["O", 0.1011, 0.6745, 0.9077], ["O", 0.6218, 0.7212, 0.7437], ["O", 0.8571, 0.959, 0.8575], ["N", 0.017, 0.2566, 0.913], ["O", 0.2621, 0.65, 0.8587], ["O", 0.5622, 0.595, 0.8033], ["Zr", 0.2286, 0.7598, 0.9427], ["Zr", 0.7151, 0.2752, 0.8587], ["O", 0.8419, 0.0325, 0.7487], ["O", 0.0273, 0.4139, 0.6843], ["O", 0.9451, 0.3912, 0.8678], ["O", 0.5471, 0.7113, 0.8546], ["Zr", 0.9152, 0.1023, 0.9411], ["La", 0.0979, 0.1296, 0.7572], ["O", 0.7746, 0.7371, 0.6871], ["O", 0.7752, 0.2392, 0.7546], ["O", 0.0077, 0.0005, 0.6345]]}, "structure_after_r2scan": {"lattice_angstrom": [[9.567, 5.524, 0.0], [-9.567, 5.524, 0.0], [0.0, 0.0, 47.232]], "sites_fractional": [["Ga", 0.9969, 0.5005, 0.596], ["Ga", 0.1619, 0.8293, 0.5855], ["Ga", 0.0018, 0.0047, 0.5954], ["Ga", 0.1698, 0.3403, 0.5987], ["Ga", 0.3356, 0.6722, 0.5947], ["Ga", 0.3327, 0.1648, 0.5961], ["Ga", 0.501, 0.5015, 0.596], ["Ga", 0.6722, 0.8376, 0.5956], ["Ga", 0.5045, 0.0015, 0.5857], ["Ga", 0.6655, 0.3368, 0.5937], ["Ga", 0.8314, 0.6663, 0.5951], ["Ga", 0.8371, 0.1721, 0.595], ["N", 0.1662, 0.6651, 0.5796], ["N", 0.3332, 0.9979, 0.5797], ["N", 0.1699, 0.1708, 0.5823], ["N", 0.3356, 0.505, 0.5816], ["N", 0.5028, 0.8342, 0.5797], ["N", 0.4965, 0.3315, 0.5809], ["N", 0.6671, 0.6686, 0.5808], ["N", 0.8368, 0.0053, 0.581], ["N", 0.6691, 0.1704, 0.58], ["N", 0.8322, 0.5021, 0.5802], ["N", 0.9992, 0.8371, 0.5801], ["N", 0.0028, 0.3367, 0.5808], ["Ga", 0.1663, 0.6633, 0.5384], ["Ga", 0.3333, 0.0018, 0.5374], ["Ga", 0.1669, 0.1685, 0.5406], ["Ga", 0.3333, 0.4992, 0.5404], ["Ga", 0.5005, 0.8306, 0.5384], ["Ga", 0.4995, 0.3339, 0.5398], ["Ga", 0.6661, 0.6662, 0.54], ["Ga", 0.8338, 0.001, 0.5399], ["Ga", 0.6703, 0.17, 0.5383], ["Ga", 0.8339, 0.5009, 0.5395], ["Ga", 0.9966, 0.8338, 0.5385], ["Ga", 0.0016, 0.334, 0.5402], ["N", 0.0, 0.5, 0.5255], ["N", 0.1667, 0.8333, 0.5255], ["N", 0.0, 0.0, 0.5255], ["N", 0.1667, 0.3333, 0.5255], ["N", 0.3333, 0.6667, 0.5255], ["N", 0.3333, 0.1667, 0.5255], ["N", 0.5, 0.5, 0.5255], ["N", 0.6667, 0.8333, 0.5255], ["N", 0.5, 0.0, 0.5255], ["N", 0.6667, 0.3333, 0.5255], ["N", 0.8333, 0.6667, 0.5255], ["N", 0.8333, 0.1667, 0.5255], ["Ga", 0.0, 0.5, 0.4841], ["Ga", 0.1667, 0.8333, 0.4841], ["Ga", 0.0, 0.0, 0.4841], ["Ga", 0.1667, 0.3333, 0.4841], ["Ga", 0.3333, 0.6667, 0.4841], ["Ga", 0.3333, 0.1667, 0.4841], ["Ga", 0.5, 0.5, 0.4841], ["Ga", 0.6667, 0.8333, 0.4841], ["Ga", 0.5, 0.0, 0.4841], ["Ga", 0.6667, 0.3333, 0.4841], ["Ga", 0.8333, 0.6667, 0.4841], ["Ga", 0.8333, 0.1667, 0.4841], ["N", 0.1667, 0.6667, 0.4705], ["N", 0.3333, 1.0, 0.4705], ["N", 0.1667, 0.1667, 0.4705], ["N", 0.3333, 0.5, 0.4705], ["N", 0.5, 0.8333, 0.4705], ["N", 0.5, 0.3333, 0.4705], ["N", 0.6667, 0.6667, 0.4705], ["N", 0.8333, 1.0, 0.4705], ["N", 0.6667, 0.1667, 0.4705], ["N", 0.8333, 0.5, 0.4705], ["N", 0.0, 0.8333, 0.4705], ["N", 1.0, 0.3333, 0.4705], ["Ga", 0.1667, 0.6667, 0.4291], ["Ga", 0.3333, 1.0, 0.4291], ["Ga", 0.1667, 0.1667, 0.4291], ["Ga", 0.3333, 0.5, 0.4291], ["Ga", 0.5, 0.8333, 0.4291], ["Ga", 0.5, 0.3333, 0.4291], ["Ga", 0.6667, 0.6667, 0.4291], ["Ga", 0.8333, 1.0, 0.4291], ["Ga", 0.6667, 0.1667, 0.4291], ["Ga", 0.8333, 0.5, 0.4291], ["Ga", 0.0, 0.8333, 0.4291], ["Ga", 1.0, 0.3333, 0.4291], ["N", 0.0, 0.5, 0.4155], ["N", 0.1667, 0.8333, 0.4155], ["N", 0.0, 0.0, 0.4155], ["N", 0.1667, 0.3333, 0.4155], ["N", 0.3333, 0.6667, 0.4155], ["N", 0.3333, 0.1667, 0.4155], ["N", 0.5, 0.5, 0.4155], ["N", 0.6667, 0.8333, 0.4155], ["N", 0.5, 0.0, 0.4155], ["N", 0.6667, 0.3333, 0.4155], ["N", 0.8333, 0.6667, 0.4155], ["N", 0.8333, 0.1667, 0.4155], ["Ga", 0.0, 0.5, 0.3741], ["Ga", 0.1667, 0.8333, 0.3741], ["Ga", 0.0, 0.0, 0.3741], ["Ga", 0.1667, 0.3333, 0.3741], ["Ga", 0.3333, 0.6667, 0.3741], ["Ga", 0.3333, 0.1667, 0.3741], ["Ga", 0.5, 0.5, 0.3741], ["Ga", 0.6667, 0.8333, 0.3741], ["Ga", 0.5, 0.0, 0.3741], ["Ga", 0.6667, 0.3333, 0.3741], ["Ga", 0.8333, 0.6667, 0.3741], ["Ga", 0.8333, 0.1667, 0.3741], ["N", 0.1667, 0.6667, 0.3605], ["N", 0.3333, 1.0, 0.3605], ["N", 0.1667, 0.1667, 0.3605], ["N", 0.3333, 0.5, 0.3605], ["N", 0.5, 0.8333, 0.3605], ["N", 0.5, 0.3333, 0.3605], ["N", 0.6667, 0.6667, 0.3605], ["N", 0.8333, 1.0, 0.3605], ["N", 0.6667, 0.1667, 0.3605], ["N", 0.8333, 0.5, 0.3605], ["N", 0.0, 0.8333, 0.3605], ["N", 1.0, 0.3333, 0.3605], ["H", 0.3333, 1.0, 0.3389], ["H", 0.1667, 0.1667, 0.3389], ["H", 0.3333, 0.5, 0.3389], ["H", 0.5, 0.8333, 0.3389], ["H", 0.6667, 0.6667, 0.3389], ["H", 0.6667, 0.1667, 0.3389], ["H", 0.8333, 0.5, 0.3389], ["H", 0.0, 0.8333, 0.3389], ["H", 1.0, 0.3333, 0.3389], ["Ga", 0.0147, 0.5032, 0.9974], ["Ga", 0.1569, 0.8336, 0.0005], ["Ga", 0.0143, 0.0203, 0.9988], ["Ga", 0.1528, 0.3119, 0.9996], ["Ga", 0.3403, 0.6789, 0.9984], ["Ga", 0.3401, 0.167, 0.007], ["Ga", 0.4913, 0.5001, 0.9979], ["Ga", 0.6723, 0.8337, 0.0082], ["Ga", 0.4898, 0.971, 0.9979], ["Ga", 0.6582, 0.3191, 0.998], ["Ga", 0.834, 0.6595, 0.9948], ["Ga", 0.8215, 0.1674, 0.997], ["N", 0.1695, 0.673, 0.0139], ["N", 0.3335, 0.9949, 0.0126], ["N", 0.1771, 0.1664, 0.0181], ["N", 0.3218, 0.4965, 0.011], ["N", 0.5057, 0.827, 0.0181], ["N", 0.5024, 0.3398, 0.0136], ["N", 0.6672, 0.6613, 0.0118], ["N", 0.8379, 0.0056, 0.0127], ["N", 0.6519, 0.1517, 0.0132], ["N", 0.835, 0.4923, 0.0104], ["N", 0.9908, 0.8366, 0.0118], ["N", 0.9948, 0.3289, 0.0127], ["Ga", 0.1667, 0.6667, 0.0546], ["Ga", 0.3337, 0.9976, 0.0551], ["Ga", 0.1669, 0.167, 0.0575], ["Ga", 0.331, 0.4997, 0.0534], ["Ga", 0.4991, 0.833, 0.0574], ["Ga", 0.5022, 0.336, 0.0552], ["Ga", 0.6672, 0.6637, 0.0547], ["Ga", 0.8361, 0.0036, 0.055], ["Ga", 0.6648, 0.1643, 0.0541], ["Ga", 0.8344, 0.4988, 0.0528], ["Ga", 0.9976, 0.8336, 0.0537], ["Ga", 0.9989, 0.3334, 0.054], ["N", 0.0, 0.5, 0.0685], ["N", 0.1667, 0.8333, 0.0685], ["N", 0.0, 0.0, 0.0685], ["N", 0.1667, 0.3333, 0.0685], ["N", 0.3333, 0.6667, 0.0685], ["N", 0.3333, 0.1667, 0.0685], ["N", 0.5, 0.5, 0.0685], ["N", 0.6667, 0.8333, 0.0685], ["N", 0.5, 0.0, 0.0685], ["N", 0.6667, 0.3333, 0.0685], ["N", 0.8333, 0.6667, 0.0685], ["N", 0.8333, 0.1667, 0.0685], ["Ga", 0.0, 0.5, 0.11], ["Ga", 0.1667, 0.8333, 0.11], ["Ga", 0.0, 0.0, 0.11], ["Ga", 0.1667, 0.3333, 0.11], ["Ga", 0.3333, 0.6667, 0.11], ["Ga", 0.3333, 0.1667, 0.11], ["Ga", 0.5, 0.5, 0.11], ["Ga", 0.6667, 0.8333, 0.11], ["Ga", 0.5, 0.0, 0.11], ["Ga", 0.6667, 0.3333, 0.11], ["Ga", 0.8333, 0.6667, 0.11], ["Ga", 0.8333, 0.1667, 0.11], ["N", 0.1667, 0.6667, 0.1235], ["N", 0.3333, 1.0, 0.1235], ["N", 0.1667, 0.1667, 0.1235], ["N", 0.3333, 0.5, 0.1235], ["N", 0.5, 0.8333, 0.1235], ["N", 0.5, 0.3333, 0.1235], ["N", 0.6667, 0.6667, 0.1235], ["N", 0.8333, 1.0, 0.1235], ["N", 0.6667, 0.1667, 0.1235], ["N", 0.8333, 0.5, 0.1235], ["N", 0.0, 0.8333, 0.1235], ["N", 1.0, 0.3333, 0.1235], ["Ga", 0.1667, 0.6667, 0.165], ["Ga", 0.3333, 1.0, 0.165], ["Ga", 0.1667, 0.1667, 0.165], ["Ga", 0.3333, 0.5, 0.165], ["Ga", 0.5, 0.8333, 0.165], ["Ga", 0.5, 0.3333, 0.165], ["Ga", 0.6667, 0.6667, 0.165], ["Ga", 0.8333, 1.0, 0.165], ["Ga", 0.6667, 0.1667, 0.165], ["Ga", 0.8333, 0.5, 0.165], ["Ga", 0.0, 0.8333, 0.165], ["Ga", 1.0, 0.3333, 0.165], ["N", 0.0, 0.5, 0.1785], ["N", 0.1667, 0.8333, 0.1785], ["N", 0.0, 0.0, 0.1785], ["N", 0.1667, 0.3333, 0.1785], ["N", 0.3333, 0.6667, 0.1785], ["N", 0.3333, 0.1667, 0.1785], ["N", 0.5, 0.5, 0.1785], ["N", 0.6667, 0.8333, 0.1785], ["N", 0.5, 0.0, 0.1785], ["N", 0.6667, 0.3333, 0.1785], ["N", 0.8333, 0.6667, 0.1785], ["N", 0.8333, 0.1667, 0.1785], ["Ga", 0.0, 0.5, 0.22], ["Ga", 0.1667, 0.8333, 0.22], ["Ga", 0.0, 0.0, 0.22], ["Ga", 0.1667, 0.3333, 0.22], ["Ga", 0.3333, 0.6667, 0.22], ["Ga", 0.3333, 0.1667, 0.22], ["Ga", 0.5, 0.5, 0.22], ["Ga", 0.6667, 0.8333, 0.22], ["Ga", 0.5, 0.0, 0.22], ["Ga", 0.6667, 0.3333, 0.22], ["Ga", 0.8333, 0.6667, 0.22], ["Ga", 0.8333, 0.1667, 0.22], ["N", 0.1667, 0.6667, 0.2335], ["N", 0.3333, 1.0, 0.2335], ["N", 0.1667, 0.1667, 0.2335], ["N", 0.3333, 0.5, 0.2335], ["N", 0.5, 0.8333, 0.2335], ["N", 0.5, 0.3333, 0.2335], ["N", 0.6667, 0.6667, 0.2335], ["N", 0.8333, 1.0, 0.2335], ["N", 0.6667, 0.1667, 0.2335], ["N", 0.8333, 0.5, 0.2335], ["N", 0.0, 0.8333, 0.2335], ["N", 1.0, 0.3333, 0.2335], ["H", 0.3333, 1.0, 0.2551], ["H", 0.1667, 0.1667, 0.2551], ["H", 0.3333, 0.5, 0.2551], ["H", 0.5, 0.8333, 0.2551], ["H", 0.6667, 0.6667, 0.2551], ["H", 0.6667, 0.1667, 0.2551], ["H", 0.8333, 0.5, 0.2551], ["H", 0.0, 0.8333, 0.2551], ["H", 1.0, 0.3333, 0.2551], ["O", 0.3192, 0.6091, 0.6888], ["O", 0.1849, 0.02, 0.8758], ["O", 0.7427, 0.1249, 0.8768], ["La", 0.5992, 0.0608, 0.7196], ["O", 0.6991, 0.6435, 0.9018], ["O", 0.8529, 0.6957, 0.6326], ["O", 0.6222, 0.8855, 0.6996], ["O", 0.1297, 0.8347, 0.9619], ["O", 0.0765, 0.3554, 0.7421], ["O", 0.5549, 0.8908, 0.8991], ["Zr", 0.7572, 0.0782, 0.7854], ["La", 0.983, 0.1691, 0.6649], ["O", 0.2785, 0.6182, 0.7698], ["N", 0.9985, 0.5157, 0.635], ["Zr", 0.3971, 0.3738, 0.8057], ["O", 0.0928, 0.5362, 0.9607], ["La", 0.0274, 0.6029, 0.8443], ["La", 0.3697, 0.535, 0.731], ["O", 0.3438, 0.1184, 0.6329], ["O", 0.9258, 0.5331, 0.7391], ["O", 0.9667, 0.9971, 0.6958], ["O", 0.5074, 0.4936, 0.6344], ["La", 0.0506, 0.9431, 0.8333], ["O", 0.2605, 0.4608, 0.8219], ["Zr", 0.7822, 0.8818, 0.7185], ["Zr", 0.1755, 0.5267, 0.6554], ["N", 0.2777, 0.3449, 0.7706], ["O", 0.7626, 0.4547, 0.8388], ["O", 0.7063, 0.327, 0.9025], ["La", 0.3192, 0.8835, 0.872], ["N", 0.417, 0.8142, 0.9664], ["O", 0.5415, 0.9822, 0.7744], ["La", 0.0535, 0.7423, 0.7688], ["O", 0.3443, 0.9339, 0.9199], ["O", 0.6867, 0.5277, 0.7653], ["Zr", 0.6528, 0.9273, 0.861], ["O", 0.1971, 0.8475, 0.8259], ["O", 0.467, 0.429, 0.8522], ["La", 0.4918, 0.3118, 0.6642], ["O", 0.3594, 0.5721, 0.9077], ["La", 0.9453, 0.4199, 0.9191], ["O", 0.4869, 0.1552, 0.8606], ["Zr", 0.3475, 0.5362, 0.8646], ["O", 0.1786, 0.9823, 0.7753], ["Zr", 0.1375, 0.4211, 0.7858], ["Zr", 0.7269, 0.7183, 0.7783], ["La", 0.7637, 0.3996, 0.7883], ["O", 0.5005, 0.928, 0.837], ["O", 0.5139, 0.284, 0.7961], ["Zr", 0.9426, 0.8377, 0.6617], ["O", 0.3994, 0.2763, 0.9113], ["O", 0.832, 0.1942, 0.6336], ["La", 0.5812, 0.0999, 0.9265], ["O", 0.8199, 0.8947, 0.9332], ["O", 0.4489, 0.0809, 0.6883], ["La", 0.9903, 0.2149, 0.8619], ["O", 0.8882, 0.7993, 0.7466], ["O", 0.9428, 0.7431, 0.8654], ["O", 0.665, 0.8522, 0.633], ["O", 0.4949, 0.4641, 0.6999], ["La", 0.6182, 0.4425, 0.931], ["La", 0.2517, 0.3488, 0.9287], ["La", 0.4055, 0.0543, 0.8036], ["O", 0.7297, 0.194, 0.8184], ["Zr", 0.9205, 0.3605, 0.7232], ["O", 0.8883, 0.7283, 0.8043], ["O", 0.7308, 0.3848, 0.6895], ["O", 0.0164, 0.5143, 0.7981], ["O", 0.2252, 0.3246, 0.877], ["O", 0.265, 0.179, 0.8269], ["La", 0.9403, 0.7871, 0.914], ["O", 0.8073, 0.1876, 0.6963], ["La", 0.4479, 0.7431, 0.804], ["O", 0.7077, 0.8832, 0.8008], ["La", 0.5701, 0.7373, 0.9295], ["N", 0.1731, 0.3598, 0.6382], ["O", 0.4742, 0.5082, 0.9592], ["La", 0.7026, 0.6284, 0.8505], ["N", 0.7816, 0.1566, 0.9577], ["Zr", 0.3427, 0.2201, 0.8697], ["O", 0.6661, 0.3282, 0.6323], ["O", 0.3321, 0.7074, 0.633], ["La", 0.5414, 0.6848, 0.6636], ["La", 0.7285, 0.552, 0.718], ["O", 0.5858, 0.2627, 0.9624], ["O", 0.8179, 0.6261, 0.9565], ["La", 0.3226, 0.9217, 0.6569], ["Zr", 0.8335, 0.3583, 0.6558], ["O", 0.983, 0.1987, 0.7954], ["O", 0.1081, 0.8284, 0.6722], ["N", 0.0845, 0.1705, 0.9684], ["O", 0.095, 0.6719, 0.9077], ["O", 0.6144, 0.7149, 0.743], ["O", 0.8519, 0.9617, 0.8564], ["N", 0.0095, 0.2518, 0.9129], ["O", 0.259, 0.6527, 0.8567], ["O", 0.5499, 0.593, 0.8031], ["Zr", 0.2278, 0.757, 0.9416], ["Zr", 0.7064, 0.2719, 0.8585], ["O", 0.8312, 0.0282, 0.7492], ["O", 0.0194, 0.4108, 0.684], ["O", 0.9363, 0.3885, 0.8678], ["O", 0.5399, 0.7099, 0.8556], ["Zr", 0.9141, 0.1007, 0.9415], ["La", 0.0892, 0.1228, 0.7578], ["O", 0.7665, 0.7352, 0.6873], ["O", 0.7677, 0.2378, 0.7546], ["O", 0.0014, 0.0023, 0.6345]]}, "definitions": "The barrier for holes is the channel's valence edge less the insulator's, and that for electrons is the insulator's conduction edge less the channel's. By our own rule, the glass's valence edge passes over one filled level for every 20 anions, which in oxides usually puts it 0.2 to 0.7 eV under the highest, and with nitrogen can put it further. Its conduction edge passes over up to as many empty levels that are spread over fewer than ten atoms.", "run_times": ["r²SCAN and HSE06 on the channel's crystal (4 atoms): 11 s on 16 vCPUs (Intel Xeon).", "melt, quench and vibrations of the glass with PET-MAD, 6 runs (97 atoms): 1,622 to 1,742 s each on 4 vCPUs (AMD EPYC).", "r²SCAN relaxation of the glass in the DFT code, 6 runs (97 atoms): 232 to 1,474 s each on 16 vCPUs (AMD EPYC, Intel Xeon).", "levels of the glass in the DFT code, once with HSE06 and twice with dielectric-dependent PBE0, 6 runs (97 atoms): 273 to 1,194 s each on 16 vCPUs (AMD EPYC, Intel Xeon).", "melt and quench of the insulator on the channel with PET-MAD, 10 runs (276 atoms): 1,231 to 2,625 s each on 16 vCPUs (AMD EPYC).", "r²SCAN relaxation of the stack in the DFT code, 10 runs (366 atoms): 362 to 1,132 s each on 16 vCPUs (AMD EPYC, Intel Xeon)."]}